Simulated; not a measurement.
{"formula": "C8H8K2O8Zn", "space_group": "C2/c", "property": "Bader charges", "method": {"name": "r²SCAN+rVV10, with Bader's analysis of the density", "program": "our DFT code", "known_error": "In our tests on over 100 crystals, our DFT code's and VASP's mean charges of an element differed by 0.01 e in the median, and by about 0.3 e at most, in perchlorates, where our DFT code's match a calculation with all the electrons."}, "notes": ["Sites are numbered by element in the order of the structure's list, and are given only where an element's atoms differ by 0.05 e or more.", "A Bader charge is not an oxidation state: in a salt it's usually smaller, and in an alloy it also counts how the atoms share the space.", "Our own script averages the atoms' charges, and gives any maximum of the density on a bond between two like atoms of a non-metal or metalloid to those atoms.", "The remaining notes are on the crystal's structure and ground state.", "The gap in r²SCAN+rVV10 is typically 20 to 30% too narrow, by our tests."], "structure": {"cell": {"a": 9.197, "b": 21.076, "c": 7.4, "beta": 124.32}, "sites": [["K", "4e", 0, 0.0338, 0.25], ["K", "4e", 0, 0.4511, 0.25], ["Zn", "4e", 0, 0.8621, 0.25], ["H", "8f", 0.1108, 0.3574, 1.0013], ["H", "8f", 0.121, 0.3018, 0.4721], ["H", "8f", 0.1588, 0.3119, 0.8434], ["H", "8f", 0.1659, 0.2075, 0.2969], ["C", "8f", 0.0963, 0.356, 0.8443], ["C", "8f", 0.1773, 0.1728, 0.5729], ["C", "8f", 0.199, 0.4116, 0.8396], ["C", "8f", 0.2482, 0.2151, 0.4745], ["O", "8f", 0.09, 0.1997, 0.6379], ["O", "8f", 0.1344, 0.446, 0.6754], ["O", "8f", 0.1451, 0.0783, 0.9888], ["O", "8f", 0.2048, 0.1145, 0.5849]], "relaxed_in": "r²SCAN+rVV10", "starting_structure": "a measured one from the Crystallography Open Database"}, "values": {"mean_charges_e": {"K": 0.89, "Zn": 1.37, "H": 0.05, "C": 0.85, "O": -1.29}, "charges_of_unlike_sites_e": {"C1": -0.01, "C2": 1.7, "C3": 1.69, "C4": 0.0}, "mean_basin_volumes_Å3": {"K": 20.3, "Zn": 10.4, "H": 6.5, "C": 6.7, "O": 17.2}}, "ground_state": {"method": "r²SCAN+rVV10", "program": "our DFT code", "energy_above_hull_meV_per_atom": 89, "magnetic_order": "none"}, "run_times": {"this_property": ["Our DFT code, r²SCAN+rVV10 single point with Bader charges (54 atoms, 72 k-points): 36 s on 16 vCPUs (AMD EPYC)."]}}